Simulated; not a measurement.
{"series": "Responses to fields and strains: Hf0.5Zr0.5O2 with n Si on cation sites, in a cell of 32 formula units, as a (111) film at 0% strain", "what_changes": "the number n", "about": "These values are gathered from the members' own records, and the series may have further members that aren't given here. A pair of members is compared in the methods that have both. The methods disagree on it if two put it in opposite orders, each by more than any stated margin, and it's otherwise too close to tell if one is within that margin. Signs are counted likewise. A percentage is null where the mean size is within the margin. Agreement between methods doesn't show that they're right.", "quantities": [{"quantity": "the polar phase's static permittivity normal to the film", "methods_and_checks": ["DFT, for one domain at 0 K, from structures that the learned potential PET-MAD proposed. Each functional has its own relaxations. Against measurements, the static permittivity of stress-free cells in r²SCAN+rVV10 had errors of −31 to +145% (8 values) in HfO2 and its alloys and −11 to +27% (6 values) in ZrO2 and its alloys."], "members": [{"member": "n = 0 (Hf16Zr16O64)", "r²SCAN+rVV10": 23.0, "r²SCAN": 23.7, "PBEsol": 24.3, "LDA": 22.8}, {"member": "n = 2 (Hf15Zr15Si2O64)", "r²SCAN+rVV10": 25.2, "r²SCAN": 26.1, "PBEsol": 26.6, "LDA": 25.7}], "agreement": {"margin": 0.3, "all methods": {"on_each_member's_sign": {"agree": 2, "disagree": 0}, "on_each_pair's_order": {"agree": 1, "disagree": 0}}, "r²SCAN against r²SCAN+rVV10": {"on_each_member's_sign": {"agree": 2, "disagree": 0}, "on_each_pair's_order": {"agree": 1, "disagree": 0}, "mean_difference": 0.8, "mean_absolute_difference_as_percent_of_the_mean_size": 3.3, "mean_absolute_difference_in_changes_between_members_as_percent_of_their_mean_size": 9.1}, "PBEsol against r²SCAN+rVV10": {"on_each_member's_sign": {"agree": 2, "disagree": 0}, "on_each_pair's_order": {"agree": 1, "disagree": 0}, "mean_difference": 1.35, "mean_absolute_difference_as_percent_of_the_mean_size": 5.6, "mean_absolute_difference_in_changes_between_members_as_percent_of_their_mean_size": 4.5}, "LDA against r²SCAN+rVV10": {"on_each_member's_sign": {"agree": 2, "disagree": 0}, "on_each_pair's_order": {"agree": 1, "disagree": 0}, "mean_difference": 0.15, "mean_absolute_difference_as_percent_of_the_mean_size": 1.5, "mean_absolute_difference_in_changes_between_members_as_percent_of_their_mean_size": 31.8}}}, {"quantity": "the polar phase's e33, in C/m²", "methods_and_checks": ["DFT, for one domain at 0 K, from structures that the learned potential PET-MAD proposed. Each functional has its own relaxations. Signs are for an axis along the polarisation, as counted from the fluorite structure. This quantity wasn't checked against measurements in HfO2 or ZrO2."], "members": [{"member": "n = 0 (Hf16Zr16O64)", "r²SCAN+rVV10": -1.51, "r²SCAN": -1.37, "PBEsol": -1.44, "LDA": -1.61}, {"member": "n = 2 (Hf15Zr15Si2O64)", "r²SCAN+rVV10": -1.67, "r²SCAN": -1.72, "PBEsol": -1.61, "LDA": -1.62}], "agreement": {"margin": 0.015, "all methods": {"on_each_member's_sign": {"agree": 2, "disagree": 0}, "on_each_pair's_order": {"agree": 0, "disagree": 0, "too_close_to_tell": 1}}, "r²SCAN against r²SCAN+rVV10": {"on_each_member's_sign": {"agree": 2, "disagree": 0}, "on_each_pair's_order": {"agree": 1, "disagree": 0}, "mean_difference": 0.045, "mean_absolute_difference_as_percent_of_the_mean_size": 6.0, "mean_absolute_difference_in_changes_between_members_as_percent_of_their_mean_size": 118.8}, "PBEsol against r²SCAN+rVV10": {"on_each_member's_sign": {"agree": 2, "disagree": 0}, "on_each_pair's_order": {"agree": 1, "disagree": 0}, "mean_difference": 0.065, "mean_absolute_difference_as_percent_of_the_mean_size": 4.1, "mean_absolute_difference_in_changes_between_members_as_percent_of_their_mean_size": 6.3}, "LDA against r²SCAN+rVV10": {"on_each_member's_sign": {"agree": 2, "disagree": 0}, "on_each_pair's_order": {"agree": 0, "disagree": 0, "too_close_to_tell": 1}, "mean_difference": -0.025, "mean_absolute_difference_as_percent_of_the_mean_size": 4.7, "mean_absolute_difference_in_changes_between_members_as_percent_of_their_mean_size": 93.7}}}, {"quantity": "the polar phase's d33 with its plane clamped, in pm/V", "methods_and_checks": ["DFT, for one domain at 0 K, from structures that the learned potential PET-MAD proposed. Each functional has its own relaxations. Signs are for an axis along the polarisation, as counted from the fluorite structure. This quantity wasn't checked against measurements in HfO2 or ZrO2."], "members": [{"member": "n = 0 (Hf16Zr16O64)", "r²SCAN+rVV10": -2.18, "r²SCAN": -2.38, "PBEsol": -2.06, "LDA": -1.77}, {"member": "n = 2 (Hf15Zr15Si2O64)", "r²SCAN+rVV10": -3.95, "r²SCAN": -6.59, "PBEsol": -3.66, "LDA": -1.89}], "agreement": {"margin": 0.05, "all methods": {"on_each_member's_sign": {"agree": 2, "disagree": 0}, "on_each_pair's_order": {"agree": 1, "disagree": 0}}, "r²SCAN against r²SCAN+rVV10": {"on_each_member's_sign": {"agree": 2, "disagree": 0}, "on_each_pair's_order": {"agree": 1, "disagree": 0}, "mean_difference": -1.42, "mean_absolute_difference_as_percent_of_the_mean_size": 46.3, "mean_absolute_difference_in_changes_between_members_as_percent_of_their_mean_size": 137.9}, "PBEsol against r²SCAN+rVV10": {"on_each_member's_sign": {"agree": 2, "disagree": 0}, "on_each_pair's_order": {"agree": 1, "disagree": 0}, "mean_difference": 0.205, "mean_absolute_difference_as_percent_of_the_mean_size": 6.7, "mean_absolute_difference_in_changes_between_members_as_percent_of_their_mean_size": 9.6}, "LDA against r²SCAN+rVV10": {"on_each_member's_sign": {"agree": 2, "disagree": 0}, "on_each_pair's_order": {"agree": 1, "disagree": 0}, "mean_difference": 1.24, "mean_absolute_difference_as_percent_of_the_mean_size": 40.3, "mean_absolute_difference_in_changes_between_members_as_percent_of_their_mean_size": 93.2}}}, {"quantity": "the tetragonal phase's static permittivity normal to the film, with its fourfold axis at about 55° to the film's normal", "methods_and_checks": ["DFT, for one domain at 0 K, from structures that the learned potential PET-MAD proposed. Each functional has its own relaxations. Against measurements, the static permittivity of stress-free cells in r²SCAN+rVV10 had errors of −31 to +145% (8 values) in HfO2 and its alloys and −11 to +27% (6 values) in ZrO2 and its alloys."], "members": [{"member": "n = 0 (Hf16Zr16O64)", "r²SCAN+rVV10": 66.4, "r²SCAN": 85.7, "PBEsol": 68.5, "LDA": 48.3}, {"member": "n = 2 (Hf15Zr15Si2O64)", "note": "In every method the tetragonal cell has distorted with the cell's own period, and only 53 to 57% of the Hf and Zr that could have eight bonds keep them. That can halve its permittivity.", "r²SCAN+rVV10": 35.2, "r²SCAN": 37.0, "PBEsol": 35.7, "LDA": 33.4}], "agreement": {"margin": 0.5, "all methods": {"on_each_member's_sign": {"agree": 2, "disagree": 0}, "on_each_pair's_order": {"agree": 1, "disagree": 0}}, "r²SCAN against r²SCAN+rVV10": {"on_each_member's_sign": {"agree": 2, "disagree": 0}, "on_each_pair's_order": {"agree": 1, "disagree": 0}, "mean_difference": 10.5, "mean_absolute_difference_as_percent_of_the_mean_size": 20.8, "mean_absolute_difference_in_changes_between_members_as_percent_of_their_mean_size": 56.1}, "PBEsol against r²SCAN+rVV10": {"on_each_member's_sign": {"agree": 2, "disagree": 0}, "on_each_pair's_order": {"agree": 1, "disagree": 0}, "mean_difference": 1.3, "mean_absolute_difference_as_percent_of_the_mean_size": 2.6, "mean_absolute_difference_in_changes_between_members_as_percent_of_their_mean_size": 5.1}, "LDA against r²SCAN+rVV10": {"on_each_member's_sign": {"agree": 2, "disagree": 0}, "on_each_pair's_order": {"agree": 1, "disagree": 0}, "mean_difference": -9.95, "mean_absolute_difference_as_percent_of_the_mean_size": 19.6, "mean_absolute_difference_in_changes_between_members_as_percent_of_their_mean_size": 52.2}}}]}